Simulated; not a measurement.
{"formula": "Mg3Rh5P2", "space_group": "P4/mbm", "property": "electric field gradients and quadrupole couplings", "method": {"name": "r²SCAN", "program": "dft", "known_error": "In our tests on 74 crystals, 83 quadrupole couplings of various elements lay typically 10% from the measured ones, and within 25% four times in five, though small ones can be far off."}, "notes": ["The gradients are for atoms at rest. Vzz is the tensor's principal value of largest size. A coupling is the size of eQVzz/h, for the isotope's tabulated quadrupole moment Q (Stone, IAEA, INDC(NDS)-0833, 2021). A site's number counts its element's sites in the structure's order."], "caution": "Some of these results are doubtful; see the notes after them.", "values": {"sites": {"Mg1": {"Vzz_1e21_V_per_m2": 0.07, "asymmetry": 0.0, "Vzz_axis": "along c", "isotope": "25Mg", "quadrupole_coupling_size_MHz": 0.333, "highest_NQR_line_MHz": 0.1}, "Mg2": {"Vzz_1e21_V_per_m2": 0.38, "asymmetry": 0.92, "Vzz_axis": "at right angles to c", "isotope": "25Mg", "quadrupole_coupling_size_MHz": 1.83, "highest_NQR_line_MHz": 0.489}, "Rh1": {"Vzz_1e21_V_per_m2": 3.85, "asymmetry": 0.08}, "Rh2": {"Vzz_1e21_V_per_m2": 6.15, "asymmetry": 0.66}, "P": {"Vzz_1e21_V_per_m2": -2.65, "asymmetry": 0.57}}}, "structure": {"cell": {"a": 9.486, "c": 3.281}, "sites": [["Mg", "2a", 0, 0, 0], ["Mg", "4g", 0.1728, 0.6728, 0], ["Rh", "2c", 0, 0.5, 0.5], ["Rh", "8j", 0.0729, 0.2151, 0.5], ["P", "4g", 0.3714, 0.8714, 0]], "relaxed_in": "r²SCAN", "starting_structure": "a calculated one from the Alexandria database"}, "ground_state": {"method": "r²SCAN", "program": "dft", "energy_above_hull_meV_per_atom": 0, "magnetic_order": "none"}, "notes_on_the_results": {"notes": ["At Rh1, Rh2 and P, a coarser mesh of k-points may change the gradient by up to a quarter, or by 0.04 × 10²¹ V/m² where it is small.", "Where the asymmetry is near 1, Vzz's sign and axis say little."]}, "run_times": {"this_property": ["r²SCAN single point with electric field gradients, 2 runs (20 atoms): 11 s (640 k-points) and 21 s (288 k-points) on 16 vCPUs (AMD EPYC)."]}}